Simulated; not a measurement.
{"material": "amorphous Si₁O₀.₈N₀.₈ on Si₃Ge", "family": "amorphous insulators on silicon, germanium and other cubic channels", "design": {"channel": "Si3Ge", "host": "Si", "guest": null, "share": 0.2, "nitrogen": 0.5}, "what": "one periodic stack of amorphous Si₁O₀.₈N₀.₈ and Si₃Ge(001), with two interfaces", "formula": "Ge24N50O51Si119", "method": "A stack is periodic, with two abrupt interfaces on Si₃Ge(001), and has no native oxide, interlayer, hydrogen or fixed charge. The insulator has just enough extra anions to take the electrons of the faces' cut bonds. The channel is an unstrained, ordered cell of eight atoms, and not a random alloy. The insulator was melted and quenched between the faces by the learned potential PET-MAD, with every mass set to 25 u, under restraints that keep the channel whole, its back bonds free of anions, the anions apart and the film unpolarised. Then r²SCAN relaxed it for up to about eight steps at one k-point, with the channel's inner planes held, and lined up the two sides by the potentials at their atoms. The insulator's edges are medians over 5 cells of the glass alone, which PET-MAD quenched and r²SCAN relaxed. They are from PBE0 with 1/ε∞ of exact exchange, in one snapshot of PET-MAD's zero-point and 300 K vibrations. The channel's edges are HSE06's at r²SCAN's lattice, with the valence edge raised as spin–orbit coupling raises r²SCAN's. The code is our DFT code, but for the channel's lattice and spin–orbit shift and the glass's ε∞, which are VASP's.", "check_against_measurements": {"summary": "This method failed its check, against internal photoemission from one group on 12 channels and photoemission from seven groups on silicon. Between channels, a change in the insulator's conduction edge over the channel's valence edge was 0.68 eV off (root mean square), where 0.5 was allowed and predicting no change gives 0.70. A change of insulator was 0.69 eV off for electrons, against 0.64, and 0.87 for holes, against 0.92. Without silica, both were about twice as far off as predicting no change. Against internal photoemission, the conduction edges of insulators other than silica lay 0.5 eV too low on silicon, on average, and 0.5 eV too high on germanium. Barriers for holes were 0.7 eV too high on average, and Al₂O₃'s and HfO₂'s on silicon 0.9 to 2.3 eV too high. Nine of the alloy channels weren't compared, SiGe among them. The channel's gap, which the barrier for electrons subtracts, is unchecked, as are the density, the permittivity and the bonds.", "properties": {}}, "caveats": ["The potential feels no long-range field, and it sets where the ions near the interface end up, and so the interface's dipole. Melting eight pairs again in r²SCAN moved their mean barriers by up to 0.7 eV, and the standard errors leave that out.", "A stack has a gap if r²SCAN gives it over 0.3 eV at its one k-point. The others are averaged in, and the mean is unsound if they are the majority.", "By our own rule, a cell is partly crystallised if its cations' strongest Bragg peak is over half a perfect crystal's. Glassy ones have 0.15 to 0.4 of it, and some lie between.", "The hybrid's gaps of these glasses can miss those of real films by about 2 eV either way. Silica's is 9.9 eV against a measured 8.9 (Afanas'ev and Stesmans, 2000)."], "against_photoemission": "This very pair wasn't compared. In the check's SiO₂ on Si, the insulator's conduction edge over the channel's valence edge is 0.11 eV below the median of 3 series of measurements (whose values span 0.2 eV), and the barrier for holes is 1.13 eV above the median of 5 series of measurements (whose values span 0.5 eV). Nitrogen moves the valence edge, and this design may miss by another amount.", "this_stack": {"electron_barrier_ev": null, "hole_barrier_ev": null, "r2scan_gap_at_one_k_point_ev": 0.125}, "mean_of_all_stacks": {"electron_barrier_ev": null, "hole_barrier_ev": null, "percent_with_a_gap": 20.0}, "partly_crystallised": false, "strongest_bragg_peak_of_the_cations": 0.186, "mean_atom_of_the_channel_faces": {"bonds_to_insulator_anions": 1.812, "bonds_to_insulator_cations": 0.062, "bonds_along_the_face": 0.125, "share_with_under_four_bonds": 0.125}, "largest_force_left_ev_angstrom": 0.101, "quench_ps": 13.8, "structure_from_learned_potential": {"lattice_angstrom": [[10.99, 0.0, 0.0], [0.0, 10.99, 0.0], [0.0, 0.0, 31.913]], "sites_fractional": [["Si", 0.992, 0.0004, 0.4235], ["Si", 0.299, 0.2686, 0.4385], ["Si", 0.9076, 0.4551, 0.4299], ["Si", 0.2675, 0.7884, 0.4348], ["Si", 0.516, 0.9679, 0.438], ["Si", 0.788, 0.273, 0.421], ["Si", 0.4865, 0.4972, 0.4247], ["Si", 0.8014, 0.7871, 0.4303], ["Ge", 0.1219, 0.3727, 0.4002], ["Si", 0.3982, 0.1223, 0.3941], ["Ge", 0.1385, 0.887, 0.3856], ["Si", 0.3603, 0.6321, 0.3879], ["Ge", 0.6247, 0.3751, 0.3859], ["Si", 0.8846, 0.131, 0.3797], ["Ge", 0.6374, 0.866, 0.3878], ["Si", 0.8808, 0.6288, 0.3868], ["Si", 0.0119, 0.2596, 0.3441], ["Ge", 0.2641, 0.014, 0.3446], ["Si", 0.0091, 0.7528, 0.3449], ["Ge", 0.2403, 0.4973, 0.3472], ["Si", 0.5017, 0.2461, 0.3447], ["Ge", 0.7501, 0.0014, 0.3429], ["Si", 0.4983, 0.748, 0.3457], ["Ge", 0.7512, 0.5063, 0.3433], ["Si", 0.1236, 0.1264, 0.3013], ["Si", 0.3764, 0.3736, 0.3013], ["Si", 0.1236, 0.6264, 0.3013], ["Si", 0.3764, 0.8736, 0.3013], ["Si", 0.6236, 0.1264, 0.3013], ["Si", 0.8764, 0.3736, 0.3013], ["Si", 0.6236, 0.6264, 0.3013], ["Si", 0.8764, 0.8736, 0.3013], ["Si", 0.9986, 0.0014, 0.2592], ["Si", 0.2514, 0.2486, 0.2592], ["Si", 0.9986, 0.5014, 0.2592], ["Si", 0.2514, 0.7486, 0.2592], ["Si", 0.4986, 0.0014, 0.2592], ["Si", 0.7514, 0.2486, 0.2592], ["Si", 0.4986, 0.5014, 0.2592], ["Si", 0.7514, 0.7486, 0.2592], ["Ge", 0.1236, 0.3736, 0.2162], ["Si", 0.3764, 0.1264, 0.2162], ["Ge", 0.1236, 0.8736, 0.2162], ["Si", 0.3764, 0.6264, 0.2162], ["Ge", 0.6236, 0.3736, 0.2162], ["Si", 0.8764, 0.1264, 0.2162], ["Ge", 0.6236, 0.8736, 0.2162], ["Si", 0.8764, 0.6264, 0.2162], ["Si", 0.9986, 0.2486, 0.1722], ["Ge", 0.2514, 0.0014, 0.1722], ["Si", 0.9986, 0.7486, 0.1722], ["Ge", 0.2514, 0.5014, 0.1722], ["Si", 0.4986, 0.2486, 0.1722], ["Ge", 0.7514, 0.0014, 0.1722], ["Si", 0.4986, 0.7486, 0.1722], ["Ge", 0.7514, 0.5014, 0.1722], ["Si", 0.1236, 0.1264, 0.1291], ["Si", 0.3764, 0.3736, 0.1291], ["Si", 0.1236, 0.6264, 0.1291], ["Si", 0.3764, 0.8736, 0.1291], ["Si", 0.6236, 0.1264, 0.1291], ["Si", 0.8764, 0.3736, 0.1291], ["Si", 0.6236, 0.6264, 0.1291], ["Si", 0.8764, 0.8736, 0.1291], ["Si", 0.0046, 0.9967, 0.0847], ["Si", 0.2553, 0.2526, 0.0847], ["Si", 0.0019, 0.4993, 0.087], ["Si", 0.2496, 0.7499, 0.086], ["Si", 0.5003, 0.0016, 0.0886], ["Si", 0.755, 0.2472, 0.0855], ["Si", 0.4918, 0.5003, 0.0849], ["Si", 0.7502, 0.7531, 0.0892], ["Ge", 0.1349, 0.39, 0.0408], ["Si", 0.3909, 0.1264, 0.0441], ["Ge", 0.1218, 0.8615, 0.0389], ["Si", 0.3608, 0.6254, 0.0405], ["Ge", 0.6178, 0.3643, 0.0437], ["Si", 0.8923, 0.1322, 0.0414], ["Ge", 0.6261, 0.879, 0.0463], ["Si", 0.8831, 0.6382, 0.0492], ["Si", 0.0456, 0.2347, 0.9985], ["Ge", 0.2562, 0.0061, 0.0006], ["Si", 0.9761, 0.7506, 0.9929], ["Ge", 0.208, 0.5372, 0.9841], ["Si", 0.5262, 0.2172, 0.9947], ["Ge", 0.767, 0.9921, 0.0013], ["Si", 0.5175, 0.7366, 0.0058], ["Ge", 0.7341, 0.5286, 0.0116], ["Si", 0.2468, 0.8555, 0.8501], ["N", 0.6914, 0.8094, 0.6671], ["O", 0.2747, 0.2641, 0.5656], ["Si", 0.6085, 0.5796, 0.5771], ["N", 0.296, 0.4948, 0.8201], ["O", 0.7906, 0.1836, 0.7471], ["N", 0.4815, 0.8298, 0.6422], ["Si", 0.132, 0.7925, 0.5225], ["O", 0.9136, 0.4329, 0.7279], ["O", 0.7572, 0.2933, 0.9268], ["N", 0.8226, 0.5422, 0.6546], ["Si", 0.1234, 0.1442, 0.4995], ["O", 0.687, 0.216, 0.8215], ["Si", 0.55, 0.778, 0.69], ["O", 0.899, 0.9708, 0.593], ["Si", 0.9355, 0.0594, 0.8929], ["N", 0.5119, 0.8913, 0.8815], ["Si", 0.2141, 0.4761, 0.867], ["Si", 0.993, 0.3454, 0.7589], ["O", 0.8321, 0.0355, 0.5151], ["Si", 0.3997, 0.8594, 0.9207], ["Si", 0.873, 0.3816, 0.9363], ["O", 0.4895, 0.5786, 0.7619], ["Si", 0.495, 0.9175, 0.8274], ["Si", 0.7835, 0.6872, 0.6416], ["Si", 0.3841, 0.2715, 0.6932], ["O", 0.0782, 0.2793, 0.5131], ["Si", 0.175, 0.2133, 0.752], ["N", 0.6409, 0.6502, 0.9884], ["O", 0.2732, 0.2016, 0.7148], ["N", 0.4548, 0.626, 0.5867], ["N", 0.0074, 0.3009, 0.9513], ["N", 0.3495, 0.8844, 0.8095], ["Si", 0.9537, 0.4995, 0.6847], ["O", 0.5177, 0.206, 0.7037], ["O", 0.0747, 0.3847, 0.5844], ["Si", 0.6174, 0.8417, 0.6149], ["N", 0.6313, 0.8373, 0.8168], ["Si", 0.9844, 0.8228, 0.6033], ["N", 0.0515, 0.6373, 0.9625], ["O", 0.555, 0.5012, 0.8323], ["Si", 0.5849, 0.3395, 0.7142], ["Si", 0.4029, 0.4224, 0.9402], ["O", 0.9213, 0.9565, 0.858], ["O", 0.0585, 0.0185, 0.9196], ["O", 0.7531, 0.2151, 0.4663], ["O", 0.6799, 0.356, 0.6754], ["Si", 0.1172, 0.6659, 0.7353], ["Si", 0.9989, 0.3141, 0.6205], ["N", 0.3818, 0.6109, 0.5006], ["O", 0.854, 0.3359, 0.6139], ["O", 0.0853, 0.5841, 0.7788], ["Si", 0.4796, 0.7137, 0.477], ["N", 0.9905, 0.828, 0.5434], ["Si", 0.6974, 0.1585, 0.9273], ["O", 0.0618, 0.69, 0.6026], ["N", 0.1156, 0.9049, 0.616], ["O", 0.0482, 0.0861, 0.4612], ["Si", 0.9536, 0.8465, 0.7642], ["N", 0.4204, 0.8376, 0.4479], ["O", 0.5711, 0.8096, 0.7387], ["Si", 0.8807, 0.0788, 0.6329], ["Si", 0.9684, 0.8139, 0.8533], ["N", 0.3059, 0.9724, 0.9447], ["O", 0.5137, 0.5179, 0.9385], ["O", 0.8171, 0.5, 0.4703], ["Si", 0.4251, 0.4358, 0.844], ["N", 0.9314, 0.7275, 0.8924], ["Si", 0.628, 0.7937, 0.8693], ["Si", 0.0854, 0.2634, 0.9047], ["Si", 0.5801, 0.6496, 0.9385], ["N", 0.0798, 0.8095, 0.7394], ["O", 0.2729, 0.0786, 0.6083], ["O", 0.4583, 0.294, 0.8356], ["N", 0.5043, 0.1984, 0.5952], ["O", 0.3361, 0.285, 0.6453], ["N", 0.9622, 0.2043, 0.8763], ["O", 0.14, 0.5872, 0.8869], ["N", 0.2612, 0.5847, 0.7333], ["N", 0.2502, 0.7669, 0.5576], ["O", 0.7472, 0.133, 0.6222], ["Si", 0.7583, 0.2835, 0.7842], ["O", 0.2737, 0.6957, 0.64], ["Si", 0.6066, 0.5215, 0.7847], ["O", 0.8323, 0.4754, 0.9717], ["N", 0.0176, 0.1563, 0.621], ["O", 0.4777, 0.3869, 0.5332], ["N", 0.6541, 0.3844, 0.7609], ["O", 0.8093, 0.0595, 0.9214], ["N", 0.6387, 0.1165, 0.9749], ["Si", 0.1876, 0.7664, 0.608], ["O", 0.2321, 0.1244, 0.7875], ["O", 0.7607, 0.7319, 0.4763], ["O", 0.595, 0.1551, 0.8904], ["Si", 0.6912, 0.7759, 0.7697], ["N", 0.2434, 0.0107, 0.8625], ["O", 0.1136, 0.8118, 0.8388], ["O", 0.2586, 0.1784, 0.4787], ["N", 0.8143, 0.8195, 0.7377], ["N", 0.1142, 0.3598, 0.8629], ["N", 0.8972, 0.7915, 0.6462], ["O", 0.1448, 0.1268, 0.9918], ["N", 0.5766, 0.605, 0.4521], ["Si", 0.2049, 0.048, 0.9119], ["N", 0.1477, 0.3617, 0.7661], ["Si", 0.5714, 0.3117, 0.5641], ["O", 0.2118, 0.1955, 0.9149], ["N", 0.657, 0.6728, 0.8948], ["Si", 0.9092, 0.0987, 0.7336], ["Si", 0.8275, 0.8716, 0.6876], ["Si", 0.7094, 0.1153, 0.5005], ["Si", 0.0038, 0.6067, 0.9082], ["Si", 0.4195, 0.6875, 0.636], ["N", 0.4748, 0.7668, 0.9545], ["O", 0.9066, 0.7834, 0.8077], ["Si", 0.3877, 0.6998, 0.5452], ["N", 0.4384, 0.2928, 0.9617], ["O", 0.603, 0.0314, 0.4755], ["N", 0.8935, 0.8995, 0.4383], ["N", 0.9168, 0.4616, 0.8929], ["O", 0.6566, 0.5725, 0.5288], ["Si", 0.957, 0.3521, 0.8537], ["N", 0.6291, 0.955, 0.5832], ["Si", 0.4075, 0.5551, 0.7207], ["O", 0.8769, 0.8613, 0.9817], ["N", 0.1665, 0.778, 0.4738], ["N", 0.4407, 0.4075, 0.7094], ["O", 0.4985, 0.7829, 0.5228], ["Si", 0.2092, 0.5011, 0.7765], ["N", 0.3895, 0.3946, 0.4544], ["N", 0.0895, 0.0538, 0.543], ["N", 0.48, 0.6382, 0.6823], ["N", 0.8971, 0.3428, 0.803], ["Si", 0.5554, 0.1854, 0.8425], ["O", 0.3029, 0.7841, 0.8905], ["O", 0.0313, 0.3919, 0.6616], ["Si", 0.7437, 0.4141, 0.6347], ["N", 0.6643, 0.195, 0.5434], ["Si", 0.3523, 0.2031, 0.604], ["O", 0.0412, 0.6101, 0.6947], ["Si", 0.1646, 0.3465, 0.5477], ["Si", 0.3189, 0.0443, 0.8171], ["Si", 0.7086, 0.5954, 0.4827], ["O", 0.9411, 0.9962, 0.7675], ["Si", 0.9449, 0.9788, 0.5411], ["N", 0.8751, 0.0227, 0.6841], ["Si", 0.1302, 0.0519, 0.5989], ["N", 0.3482, 0.438, 0.8911], ["Si", 0.6333, 0.1026, 0.5887], ["N", 0.4764, 0.071, 0.8185], ["N", 0.6849, 0.6958, 0.6005], ["Si", 0.3741, 0.4567, 0.5044], ["N", 0.0244, 0.2013, 0.7366], ["O", 0.2366, 0.451, 0.5231], ["O", 0.7065, 0.6295, 0.7793], ["N", 0.6379, 0.4327, 0.5945]]}, "structure_after_r2scan": {"lattice_angstrom": [[10.99, 0.0, 0.0], [0.0, 10.99, 0.0], [0.0, 0.0, 31.913]], "sites_fractional": [["Si", 0.9836, 0.9989, 0.4251], ["Si", 0.2888, 0.2642, 0.4398], ["Si", 0.8956, 0.4536, 0.4316], ["Si", 0.2602, 0.786, 0.4362], ["Si", 0.5059, 0.9662, 0.4396], ["Si", 0.7785, 0.2711, 0.423], ["Si", 0.4769, 0.4926, 0.4265], ["Si", 0.7939, 0.782, 0.4329], ["Ge", 0.1147, 0.3691, 0.3999], ["Si", 0.3915, 0.1199, 0.3947], ["Ge", 0.1334, 0.8863, 0.3865], ["Si", 0.3551, 0.6297, 0.3885], ["Ge", 0.6181, 0.3734, 0.387], ["Si", 0.8761, 0.1304, 0.3807], ["Ge", 0.6299, 0.8668, 0.3887], ["Si", 0.8773, 0.6273, 0.3874], ["Si", 0.007, 0.2553, 0.3445], ["Ge", 0.2608, 0.0112, 0.3446], ["Si", 0.0061, 0.7513, 0.3457], ["Ge", 0.2375, 0.4943, 0.3475], ["Si", 0.4982, 0.2436, 0.3452], ["Ge", 0.7473, 0.9982, 0.3436], ["Si", 0.495, 0.7445, 0.346], ["Ge", 0.7489, 0.5036, 0.3439], ["Si", 0.1236, 0.1264, 0.3013], ["Si", 0.3764, 0.3736, 0.3013], ["Si", 0.1236, 0.6264, 0.3013], ["Si", 0.3764, 0.8736, 0.3013], ["Si", 0.6236, 0.1264, 0.3013], ["Si", 0.8764, 0.3736, 0.3013], ["Si", 0.6236, 0.6264, 0.3013], ["Si", 0.8764, 0.8736, 0.3013], ["Si", 0.9986, 0.0014, 0.2592], ["Si", 0.2514, 0.2486, 0.2592], ["Si", 0.9986, 0.5014, 0.2592], ["Si", 0.2514, 0.7486, 0.2592], ["Si", 0.4986, 0.0014, 0.2592], ["Si", 0.7514, 0.2486, 0.2592], ["Si", 0.4986, 0.5014, 0.2592], ["Si", 0.7514, 0.7486, 0.2592], ["Ge", 0.1236, 0.3736, 0.2162], ["Si", 0.3764, 0.1264, 0.2162], ["Ge", 0.1236, 0.8736, 0.2162], ["Si", 0.3764, 0.6264, 0.2162], ["Ge", 0.6236, 0.3736, 0.2162], ["Si", 0.8764, 0.1264, 0.2162], ["Ge", 0.6236, 0.8736, 0.2162], ["Si", 0.8764, 0.6264, 0.2162], ["Si", 0.9986, 0.2486, 0.1722], ["Ge", 0.2514, 0.0014, 0.1722], ["Si", 0.9986, 0.7486, 0.1722], ["Ge", 0.2514, 0.5014, 0.1722], ["Si", 0.4986, 0.2486, 0.1722], ["Ge", 0.7514, 0.0014, 0.1722], ["Si", 0.4986, 0.7486, 0.1722], ["Ge", 0.7514, 0.5014, 0.1722], ["Si", 0.1236, 0.1264, 0.1291], ["Si", 0.3764, 0.3736, 0.1291], ["Si", 0.1236, 0.6264, 0.1291], ["Si", 0.3764, 0.8736, 0.1291], ["Si", 0.6236, 0.1264, 0.1291], ["Si", 0.8764, 0.3736, 0.1291], ["Si", 0.6236, 0.6264, 0.1291], ["Si", 0.8764, 0.8736, 0.1291], ["Si", 0.0023, 0.9964, 0.0847], ["Si", 0.2533, 0.2532, 0.0853], ["Si", 0.0014, 0.4988, 0.0874], ["Si", 0.2485, 0.7487, 0.0863], ["Si", 0.5004, 0.001, 0.0886], ["Si", 0.7529, 0.2473, 0.0858], ["Si", 0.4908, 0.4991, 0.0854], ["Si", 0.7488, 0.7534, 0.0891], ["Ge", 0.1292, 0.3855, 0.0413], ["Si", 0.3847, 0.1241, 0.0455], ["Ge", 0.1179, 0.8589, 0.0393], ["Si", 0.3559, 0.619, 0.0418], ["Ge", 0.6134, 0.362, 0.0441], ["Si", 0.8852, 0.1287, 0.0418], ["Ge", 0.6209, 0.8743, 0.0452], ["Si", 0.8784, 0.6325, 0.0498], ["Si", 0.0369, 0.2291, 0.0001], ["Ge", 0.2514, 0.0036, 0.0017], ["Si", 0.9719, 0.7429, 0.9941], ["Ge", 0.2053, 0.5312, 0.9845], ["Si", 0.5157, 0.2153, 0.9963], ["Ge", 0.7621, 0.9887, 0.0004], ["Si", 0.5092, 0.7297, 0.0064], ["Ge", 0.729, 0.5252, 0.0121], ["Si", 0.2297, 0.8446, 0.8516], ["N", 0.6735, 0.8004, 0.6684], ["O", 0.2567, 0.2568, 0.5666], ["Si", 0.5924, 0.5727, 0.5778], ["N", 0.2816, 0.4805, 0.8204], ["O", 0.7729, 0.1755, 0.7473], ["N", 0.4641, 0.8202, 0.6428], ["Si", 0.1186, 0.7884, 0.5229], ["O", 0.8952, 0.4211, 0.7287], ["O", 0.7452, 0.2851, 0.9285], ["N", 0.804, 0.5364, 0.6564], ["Si", 0.1114, 0.1423, 0.5011], ["O", 0.6729, 0.2012, 0.8221], ["Si", 0.5312, 0.7679, 0.69], ["O", 0.8859, 0.9667, 0.5939], ["Si", 0.9224, 0.048, 0.8965], ["N", 0.496, 0.8777, 0.8817], ["Si", 0.2013, 0.4612, 0.867], ["Si", 0.9756, 0.3336, 0.7593], ["O", 0.8191, 0.0322, 0.5163], ["Si", 0.3864, 0.8491, 0.9213], ["Si", 0.8627, 0.3711, 0.9375], ["O", 0.4707, 0.5691, 0.7626], ["Si", 0.477, 0.9063, 0.8277], ["Si", 0.7663, 0.6812, 0.6422], ["Si", 0.3652, 0.2628, 0.6939], ["O", 0.0658, 0.2786, 0.5129], ["Si", 0.1578, 0.2021, 0.7522], ["N", 0.6329, 0.6436, 0.9892], ["O", 0.2554, 0.1893, 0.7149], ["N", 0.438, 0.6173, 0.5873], ["N", 0.9974, 0.2921, 0.9527], ["N", 0.3307, 0.8741, 0.8109], ["Si", 0.9348, 0.4929, 0.6862], ["O", 0.4988, 0.1971, 0.7043], ["O", 0.057, 0.3779, 0.5853], ["Si", 0.5999, 0.8343, 0.6157], ["N", 0.6132, 0.8263, 0.8167], ["Si", 0.9686, 0.8192, 0.6037], ["N", 0.0457, 0.6262, 0.964], ["O", 0.5397, 0.495, 0.8332], ["Si", 0.5651, 0.3304, 0.7153], ["Si", 0.3912, 0.4194, 0.9408], ["O", 0.9031, 0.9424, 0.863], ["O", 0.0457, 0.0102, 0.9235], ["O", 0.7422, 0.2127, 0.4679], ["O", 0.6604, 0.35, 0.6769], ["Si", 0.0977, 0.6567, 0.7383], ["Si", 0.9825, 0.3088, 0.6222], ["N", 0.3681, 0.6071, 0.5011], ["O", 0.8368, 0.3286, 0.6169], ["O", 0.0687, 0.5726, 0.7817], ["Si", 0.469, 0.7089, 0.4785], ["N", 0.9782, 0.8267, 0.5436], ["Si", 0.684, 0.151, 0.9291], ["O", 0.0446, 0.6859, 0.6027], ["N", 0.1005, 0.8994, 0.6174], ["O", 0.0356, 0.0825, 0.4634], ["Si", 0.9319, 0.8377, 0.7666], ["N", 0.4124, 0.8355, 0.4498], ["O", 0.5504, 0.7997, 0.7388], ["Si", 0.8641, 0.0728, 0.6341], ["Si", 0.9517, 0.802, 0.8556], ["N", 0.2942, 0.9634, 0.9458], ["O", 0.5045, 0.5122, 0.9393], ["O", 0.807, 0.4961, 0.4722], ["Si", 0.4119, 0.4256, 0.8445], ["N", 0.9222, 0.715, 0.8964], ["Si", 0.6105, 0.7807, 0.8686], ["Si", 0.0735, 0.2515, 0.906], ["Si", 0.5722, 0.6435, 0.9388], ["N", 0.0616, 0.8006, 0.7442], ["O", 0.2575, 0.0736, 0.6107], ["O", 0.4483, 0.2841, 0.8382], ["N", 0.4877, 0.1931, 0.5962], ["O", 0.3184, 0.2813, 0.646], ["N", 0.9486, 0.1916, 0.8785], ["O", 0.1277, 0.5718, 0.8876], ["N", 0.2418, 0.577, 0.7348], ["N", 0.2357, 0.7625, 0.5584], ["O", 0.7302, 0.1253, 0.6235], ["Si", 0.7408, 0.2731, 0.7848], ["O", 0.255, 0.6873, 0.6404], ["Si", 0.5884, 0.5124, 0.7849], ["O", 0.8272, 0.4662, 0.9733], ["N", 0.0011, 0.151, 0.6234], ["O", 0.462, 0.3832, 0.535], ["N", 0.6346, 0.3736, 0.7624], ["O", 0.7981, 0.0503, 0.927], ["N", 0.6266, 0.1153, 0.9773], ["Si", 0.1713, 0.761, 0.6084], ["O", 0.2161, 0.1164, 0.7887], ["O", 0.7502, 0.7278, 0.4784], ["O", 0.5848, 0.1418, 0.8915], ["Si", 0.6707, 0.7657, 0.7692], ["N", 0.2241, 0.0001, 0.8635], ["O", 0.0961, 0.7986, 0.842], ["O", 0.2469, 0.1751, 0.4799], ["N", 0.7959, 0.8101, 0.7388], ["N", 0.1013, 0.3447, 0.8635], ["N", 0.8788, 0.7867, 0.6462], ["O", 0.1389, 0.1236, 0.9958], ["N", 0.5661, 0.5999, 0.4543], ["Si", 0.1918, 0.0376, 0.913], ["N", 0.13, 0.3505, 0.7665], ["Si", 0.5556, 0.3063, 0.5654], ["O", 0.1998, 0.1849, 0.9172], ["N", 0.6546, 0.6683, 0.8964], ["Si", 0.8905, 0.088, 0.7346], ["Si", 0.8096, 0.8629, 0.6884], ["Si", 0.6976, 0.1126, 0.5021], ["Si", 0.9932, 0.5894, 0.9093], ["Si", 0.4008, 0.6785, 0.6364], ["N", 0.4649, 0.7588, 0.9553], ["O", 0.8868, 0.7743, 0.8107], ["Si", 0.3729, 0.6944, 0.5461], ["N", 0.4254, 0.2919, 0.9645], ["O", 0.5925, 0.027, 0.477], ["N", 0.8876, 0.8938, 0.4391], ["N", 0.9062, 0.4501, 0.8939], ["O", 0.6469, 0.5645, 0.5303], ["Si", 0.9441, 0.3376, 0.8541], ["N", 0.6126, 0.9489, 0.5845], ["Si", 0.3877, 0.5463, 0.7215], ["O", 0.8732, 0.8534, 0.9847], ["N", 0.1572, 0.7779, 0.4744], ["N", 0.4199, 0.3972, 0.712], ["O", 0.4859, 0.7766, 0.5246], ["Si", 0.1921, 0.4892, 0.7771], ["N", 0.3786, 0.3902, 0.4558], ["N", 0.0751, 0.0543, 0.545], ["N", 0.4597, 0.6286, 0.683], ["N", 0.8809, 0.3304, 0.804], ["Si", 0.5421, 0.1728, 0.8436], ["O", 0.2864, 0.7745, 0.8924], ["O", 0.0165, 0.3893, 0.6627], ["Si", 0.7256, 0.4082, 0.6364], ["N", 0.6491, 0.1901, 0.5448], ["Si", 0.3359, 0.1981, 0.605], ["O", 0.0179, 0.6052, 0.6981], ["Si", 0.1493, 0.3431, 0.5489], ["Si", 0.3012, 0.0341, 0.818], ["Si", 0.6975, 0.5909, 0.4843], ["O", 0.917, 0.9873, 0.7699], ["Si", 0.9326, 0.9764, 0.542], ["N", 0.8583, 0.0136, 0.6852], ["Si", 0.1147, 0.0476, 0.6008], ["N", 0.3359, 0.4296, 0.8919], ["Si", 0.6164, 0.0963, 0.5897], ["N", 0.459, 0.0602, 0.8204], ["N", 0.6671, 0.6891, 0.6014], ["Si", 0.3599, 0.4531, 0.5056], ["N", 0.0069, 0.189, 0.7377], ["O", 0.2237, 0.4487, 0.5257], ["O", 0.6885, 0.62, 0.7792], ["N", 0.6212, 0.4264, 0.596]]}, "definitions": "The barrier for holes is the channel's valence edge less the insulator's, and that for electrons is the insulator's conduction edge less the channel's. By our own rule, the glass's valence edge passes over one filled level for every 20 anions, which in oxides usually puts it 0.2 to 0.7 eV under the highest, and with nitrogen can put it further. Its conduction edge passes over up to as many empty levels that are spread over fewer than ten atoms.", "notes_on_the_results": {"why_null": "Most of this design's stacks have no gap, so charge can cross their interfaces and pin the line-up. The mean barriers are left null, as are those of each stack with no gap."}, "run_times": ["r²SCAN and HSE06 on the channel's crystal in our DFT code (8 atoms): 120 s on 16 vCPUs (Intel Xeon).", "melt, quench and vibrations of the glass with PET-MAD, 6 runs (125 atoms): 1,807 to 3,124 s each on 4 vCPUs (AMD EPYC).", "r²SCAN relaxation of the glass in our DFT code, 5 runs (125 atoms): 89 to 434 s each on 16 vCPUs (AMD EPYC).", "levels of the glass in our DFT code, once with HSE06 and twice with dielectric-dependent PBE0, 5 runs (125 atoms): 281 to 481 s each on 16 vCPUs (AMD EPYC, Intel Xeon).", "r²SCAN relaxation of the glass in our DFT code, with no result: 279 s on 16 vCPUs (AMD EPYC).", "melt and quench of the insulator on the channel with PET-MAD, 10 runs (244 atoms): 1,077 to 2,234 s each on 16 vCPUs (AMD EPYC).", "r²SCAN relaxation of the stack in our DFT code, 10 runs (244 atoms): 136 to 383 s each on 16 vCPUs (Intel Xeon)."]}